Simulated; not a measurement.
{"formula": "Ge5Si11", "space_group": "Cm", "property": "point defect", "of": {"defect": "Ga on Ge's site", "site": ["Ge", "2a", 0.8702, 0, 0.0582]}, "method": {"name": "DD-RSH-CAM supercell at one k-point, with the atoms held where r²SCAN left them after a search in PBEsol, and corrected for its size", "program": "VASP 6.6.1, with our DFT code for the band gap and the permittivities, and pydefect 0.10.1 for the correction", "known_error": "Four deep acceptors' levels were 0.4 to 1.2 eV deeper than measured."}, "notes": ["Only the nearest neighbours are listed, so longer bonds may be left out."], "caution": "Some of these results are doubtful; see the notes after them.", "structure": {"cell": {"a": 27.809, "b": 3.895, "c": 13.492, "beta": 113.83}, "sites": [["Ge", "2a", 0, 0, 0], ["Ge", "2a", 0.028, 0, 0.3565], ["Ge", "2a", 0.1241, 0, 0.4375], ["Ge", "2a", 0.4036, 0, 0.1725], ["Ge", "2a", 0.528, 0, 0.6073], ["Ge", "2a", 0.6534, 0, 0.0443], ["Ge", "2a", 0.7478, 0, 0.6263], ["Ge", "2a", 0.7795, 0, 0.4808], ["Ge", "2a", 0.8702, 0, 0.0582], ["Ge", "2a", 0.9038, 0, 0.9169], ["Si", "2a", 0.0295, 0, 0.8557], ["Si", "2a", 0.1222, 0, 0.9321], ["Si", "2a", 0.1537, 0, 0.7935], ["Si", "2a", 0.1549, 0, 0.2944], ["Si", "2a", 0.2475, 0, 0.3697], ["Si", "2a", 0.2467, 0, 0.8731], ["Si", "2a", 0.279, 0, 0.2312], ["Si", "2a", 0.2797, 0, 0.7366], ["Si", "2a", 0.372, 0, 0.3137], ["Si", "2a", 0.3721, 0, 0.8071], ["Si", "2a", 0.4039, 0, 0.6694], ["Si", "2a", 0.497, 0, 0.7498], ["Si", "2a", 0.4976, 0, 0.2463], ["Si", "2a", 0.5304, 0, 0.1109], ["Si", "2a", 0.623, 0, 0.1881], ["Si", "2a", 0.6228, 0, 0.6863], ["Si", "2a", 0.6539, 0, 0.5482], ["Si", "2a", 0.7482, 0, 0.1236], ["Si", "2a", 0.7762, 0, 0.9805], ["Si", "2a", 0.8741, 0, 0.5619], ["Si", "2a", 0.9033, 0, 0.4206], ["Si", "2a", 0.9959, 0, 0.4966]], "relaxed_in": "r²SCAN", "starting_structure": "a calculated one from the Open Quantum Materials Database"}, "values": {"host_band_gap_eV": 0.98, "stable_charges": [0, -1], "transition_levels": [{"charges": "0/-1", "above_valence_band_eV": null, "below_conduction_band_eV": null}]}, "ground_state": {"method": "r²SCAN", "program": "our DFT code", "energy_above_hull_meV_per_atom": 7, "magnetic_order": "none"}, "notes_on_the_results": {"notes": ["Charges from +1 to −1 were calculated, in a supercell of 96 atoms whose images lie 11.7 Å apart. There, at one mean-value k-point, away from Γ, VASP relaxed ten defect structures with PBEsol, and then, with r²SCAN, the best at each charge that the defect held. A relaxation stops, often at its first step in the second functional, once it is predicted to gain under 4 meV more in the first or 8 meV in the second, and that gain is counted. One that runs out of steps may have up to 50 meV left. The size correction (after Kumagai and Oba) uses a static permittivity of 12.6 to 12.7 by axis. Of three sites it is on the one that is lowest at a charge of −1, by 0.06 and 0.09 eV in PBEsol. Its other charges were started only there, and on another site its levels may differ. Of the ten sites that Ge has, only three were calculated.", "VASP then ran DD-RSH-CAM on two of the defect's structures and on the perfect cell, with the atoms held. Those are the states that were stable in r²SCAN or might become so, and the hybrid hasn't tested any other charge. The valence-band top is the perfect cell's highest level, moved by r²SCAN's step from its k-point to the true top, and the gap of 1.0 eV is DD-RSH-CAM's by our DFT code. DD-RSH-CAM's share of exact exchange falls from 100% at short range to 8% at long range, which is the inverse of the crystal's electronic permittivity, and is half way between at 0.4 Å.", "A carrier is widely spread in the hybrid. In so small a cell its exchange with itself and the size correction then make its level too deep, so that isn't settled. In our tests such acceptors came out 0.15 to 0.35 eV deeper than measured.", "As the Fermi level rises through the gap, the defect's charge goes from 0 to −1. (0/−1) isn't settled, and came out 0.17 eV above the valence-band top and 0.81 eV below the conduction-band bottom. No positive state was found to be stable in the gap.", "Counting from the valence-band top, the study from r²SCAN's energies, in HSE06's gap of 1.0 eV, has (0/−1) shallow, about 0.023 eV from the valence-band top by a hydrogen-like model.", "At a charge of −1, it has 1 Si at 2.38 Å and 3 Ge at 2.41 Å, where Ge had 1 Si at 2.39 Å and 3 Ge at 2.43 Å. At a charge of 0, with one unpaired electron and 32% of the atoms' spin on six Ge and one Ga, it has 1 Si at 2.37 Å and 3 Ge at 2.42 Å, where Ge had 1 Si at 2.39 Å and 3 Ge at 2.43 Å.", "At a charge of 0 a carrier has a wide orbital, which in so small a cell gains up to 0.12 eV too much by exchange with itself, so it may be bound that much less.", "The remaining notes are on the crystal's structure and ground state.", "At its size, the gap in r²SCAN is typically 20 to 40% too narrow, by our tests, and can be under half the real one."]}, "run_times": {"this_property": ["Our DFT code, r²SCAN DFPT permittivity and Born charges with their ground state (32 atoms, 80 k-points, further k-points of its own for the field's response): 6.1 min on 16 vCPUs (AMD EPYC).", "Our DFT code, RPA@r²SCAN dielectric matrix at one q-point with its ground state (32 atoms, 3 k-points, 2,788 empty bands, 100 eV screening cutoff): 10 min on 16 vCPUs (AMD EPYC).", "Our DFT code, DD-RSH-CAM single point (32 atoms, 20 k-points): 4.6 min on 32 vCPUs (AMD EPYC).", "Our DFT code, DD-RSH-CAM's screened stand-in single point with band energies (32 atoms, 20 k-points, bands at 3 k-points): 6.7 min on 32 vCPUs (AMD EPYC).", "Our DFT code, r²SCAN single point (32 atoms, 20 k-points): 22 s on 4 vCPUs (AMD EPYC).", "Our DFT code, HSE06 single point with band energies (32 atoms, 20 k-points, bands at 3 k-points): 5.2 min on 32 vCPUs (AMD EPYC).", "Our DFT code, r²SCAN single point with band energies (32 atoms, 48 k-points, bands at 4 k-points): 17 s on 16 vCPUs (AMD EPYC).", "Our DFT code, r²SCAN DFPT Γ-point phonons, permittivity and Born charges with their ground state (32 atoms, 80 k-points, further k-points of its own for the field's response): 23 min on 16 vCPUs (AMD EPYC).", "pydefect, finite-size charge corrections, 10 runs: 2 to 4 s each on 4 vCPUs (AMD EPYC), summing to 30 s.", "Its runs, timed or not, include those on the perfect crystal, and the semilocal search for the defect's structures."]}}